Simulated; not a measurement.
{"formula": "Sc2CoAu", "space_group": "P4/mmm", "property": "altermagnetism and spin splitting", "method": {"name": "r²SCAN", "program": "dft", "known_error": "Its classing of a given order agreed with a second analysis for all 137 antiferromagnets in our tests, so it is as sure as the calculated order and structure."}, "notes": ["The values leave out spin–orbit coupling.", "The remaining notes are on the crystal's structure and ground state.", "r²SCAN can give a metal moments that are too large, or that the real one lacks, and can choose the wrong order."], "caution": "The crystal's structure or ground state is in some doubt; see the notes after the results.", "values": {"is_altermagnet": false, "largest_spin_moment_within_a_sphere_μB": 1.47}, "structure": {"cell": {"a": 3.232, "c": 6.707}, "sites": [["Sc", "2g", 0, 0, 0.2288], ["Co", "1c", 0.5, 0.5, 0], ["Au", "1d", 0.5, 0.5, 0.5]], "relaxed_in": "r²SCAN", "starting_structure": "a calculated one from the Alexandria database"}, "ground_state": {"method": "r²SCAN", "program": "dft", "energy_above_hull_meV_per_atom": 0, "magnetic_order": "antiferromagnetic"}, "notes_on_the_results": {"notes": ["In the calculated order, spins are parallel out to 6.46 Å, and opposed in all of the Co–Co pairs at 6.71 Å and in none at 7.23 Å. The real crystal's pattern can be another.", "It isn't an altermagnet, since a translation takes one spin's atoms to the other's, which makes the two spins' bands the same at every k-point. None of the orders that were searched is one.", "The remaining notes are on the crystal's structure and ground state.", "Against the structure on which the magnetic orders were first compared, the lowest one's relaxation strains the crystal by up to 3.1%."]}}